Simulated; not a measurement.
{"formula": "RbSbF5", "space_group": "P1", "property": "Bader charges", "method": {"name": "r²SCAN, with Bader's analysis of the density", "program": "our DFT code", "known_error": "In our tests on over 100 crystals, our DFT code's and VASP's mean charges of an element differed by 0.01 e in the median, and by about 0.3 e at most, in perchlorates, where our DFT code's match a calculation with all the electrons."}, "notes": ["Sites are numbered by element in the order of the structure's list, and are given only where an element's atoms differ by 0.05 e or more.", "A Bader charge is not an oxidation state: in a salt it's usually smaller, and in an alloy it also counts how the atoms share the space.", "Our own script averages the atoms' charges, and gives any maximum of the density on a bond between two like atoms of a non-metal or metalloid to those atoms.", "The values leave out spin–orbit coupling.", "The remaining notes are on the crystal's structure and ground state.", "The gap of a halide in r²SCAN is typically 25 to 35% too narrow, by our tests."], "caution": "The crystal's structure or ground state is in some doubt; see the notes after the results.", "structure": {"cell": {"a": 5.039, "b": 5.391, "c": 10.224, "alpha": 113.08, "beta": 96.23, "gamma": 84.61}, "sites": [["Rb", "1a", 0, 0, 0], ["Rb", "1a", 0.0708, 0.4983, 0.4701], ["Sb", "1a", 0.5011, 0.6737, 0.212], ["Sb", "1a", 0.535, 0.2656, 0.7455], ["F", "1a", 0.1697, 0.496, 0.1864], ["F", "1a", 0.2324, 1.0932, 0.6328], ["F", "1a", 0.3371, 0.6036, 0.793], ["F", "1a", 0.2301, 0.9952, 0.2734], ["F", "1a", 0.4156, 0.2292, 0.9076], ["F", "1a", 0.6546, 0.3167, 0.5895], ["F", "1a", 0.5565, 0.7505, 0.4136], ["F", "1a", 0.7387, -0.0644, 0.7093], ["F", "1a", 0.6604, 1.307, 0.2037], ["F", "1a", 0.8282, 0.4478, 0.8679]], "relaxed_in": "r²SCAN", "starting_structure": "a calculated one from the Alexandria database"}, "values": {"mean_charges_e": {"Rb": 0.93, "Sb": 2.78, "F": -0.74}, "charges_of_unlike_sites_e": {"Sb1": 2.17, "Sb2": 3.4, "F1": -0.76, "F2": -0.72, "F3": -0.73, "F4": -0.79, "F5": -0.74, "F6": -0.72, "F7": -0.75, "F8": -0.72, "F9": -0.79, "F10": -0.74}, "mean_basin_volumes_Å3": {"Rb": 26.7, "Sb": 15.6, "F": 16.5}}, "ground_state": {"method": "r²SCAN", "program": "our DFT code", "energy_above_hull_meV_per_atom": 29, "magnetic_order": "none"}, "notes_on_the_results": {"notes": ["The remaining notes are on the crystal's structure and ground state.", "The crystal's relaxation moved far from the starting structure."]}, "run_times": {"this_property": ["Our DFT code, r²SCAN single point with Bader charges (14 atoms, 168 k-points): 20 s on 16 vCPUs (Intel Xeon)."]}}